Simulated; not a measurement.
{"formula": "Na3GdBr6", "space_group": "P2_1/c", "property": "magnetic ordering temperature, exchange couplings and magnons", "method": {"name": "r²SCAN+rVV10 fit to collinear orders' energies, with a classical Monte Carlo", "program": "The DFT code and UppASD 6.0.2", "known_error": "Our tests had too few crystals with such spins to give its error."}, "notes": ["These values belong to the calculated collinear order, which may well not be the real one, and another order would have others.", "The couplings are from the energies of collinear orders, with the relaxed crystal held. 13 runs were made, in cells of up to 40 atoms. The k-meshes have 12 to 24 points.", "The remaining notes are on the crystal's structure and ground state.", "The gap of a halide in r²SCAN+rVV10 is typically 25 to 35% too narrow, by our tests.", "r²SCAN+rVV10 can choose the wrong magnetic order, or give one to a crystal that really has none."], "caution": "The crystal's structure or ground state is in some doubt; see the notes after the results.", "structure": {"cell": {"a": 7.068, "b": 7.68, "c": 12.685, "beta": 122.8}, "sites": [["Na", "2a", 0, 0, 0], ["Na", "4e", 0.2037, 0.0966, 0.7426], ["Gd", "2d", 0.5, 0, 0.5], ["Br", "4e", 0.1029, 0.1793, 0.4282], ["Br", "4e", 0.2555, 0.6862, 0.4219], ["Br", "4e", 0.4072, 0.0593, 0.2558]], "relaxed_in": "r²SCAN+rVV10", "starting_structure": "a calculated one from the Materials Project"}, "values": {"curie_temperature_K": null}, "ground_state": {"method": "r²SCAN+rVV10", "program": "dft", "energy_above_hull_meV_per_atom": 19, "magnetic_order": "ferromagnetic", "kind_of_order_is_decided_in_this_method": false}, "notes_on_the_results": {"notes": ["They are fitted to E = −Σ J e·e over pairs of unit vectors, so a positive J favours parallel spins. There are 4 couplings, out to 7.7 Å, which take in those of longer bonds. The fit misses the energies by 0.00 meV per spin, where those energies span 0.02 meV per spin. The spins are Gd 7.0 μB, by the orders' net moments.", "No coupling reaches 0.01 meV, so its spins are as good as free, and there are no values.", "The remaining notes are on the crystal's structure and ground state.", "The magnetic order is undecided, since the lowest states are too close to rank with confidence. The spins lie 7.1 Å or more apart and hardly couple, so they would be paramagnetic at all but the lowest temperatures.", "The gap depends on the order: in r²SCAN+rVV10 and on the same k-points, another state, with opposed spins and no net moment, has a gap that is 0.05 eV wider."]}, "run_times": {"this_property": ["r²SCAN+rVV10 single point, 13 runs (spin-polarised): from 11 s (20 atoms, 24 k-points) to 32 s (40 atoms, 12 k-points) on 16 vCPUs (AMD EPYC), summing to 4.4 min."]}}